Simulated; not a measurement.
{"formula": "MgNb2Co3Bi3", "space_group": "Cc", "property": "band gap", "method": {"name": "HSE06, without phonons or spin–orbit coupling, but for the values that name the coupling", "program": "dft", "known_error": "In our tests on eight compounds of Cr, Fe, Co or Ni without moments, HSE06's gap was always wider than the measured one, by 0.5 to 2.3 eV, about as much as it lay above plain r²SCAN's."}, "notes": ["The change that spin–orbit coupling makes to the gap is from HSE06 made self-consistent with it.", "Coordinates of k are in the reciprocal axes of the conventional cell.", "The remaining notes are on the crystal's structure and ground state.", "r²SCAN puts the magnetic metals Cr, Fe and Co too low in energy beside many of their compounds, so one that has been made can seem unstable, most of all where that element is among its competing phases."], "structure": {"cell": {"a": 7.438, "b": 12.885, "c": 7.434, "beta": 109.5}, "sites": [["Mg", "4a", 0, 0.0861, 0], ["Nb", "4a", 0.0004, 0.2514, 0.4909], ["Nb", "4a", 0.4909, 0.0837, 0.4914], ["Co", "4a", 0.1018, 0.4162, 0.3603], ["Co", "4a", 0.1279, 0.2602, 0.8598], ["Co", "4a", 0.138, 0.0952, 0.385], ["Bi", "4a", 0.2348, 0.0811, 0.75], ["Bi", "4a", 0.2504, 0.254, 0.2387], ["Bi", "4a", 0.2559, 0.4223, 0.7422]], "relaxed_in": "r²SCAN", "starting_structure": "a calculated one from the Open Quantum Materials Database"}, "values": {"band_gap_eV": 1.35, "gap_type": "indirect", "valence_top_at": "Γ", "conduction_bottom_at": "zone-boundary point k = (0, 1, 0)", "least_direct_gap_eV": 1.39, "least_direct_gap_at": "zone-boundary point k = (0, 1, 0)", "band_gap_with_spin_orbit_eV": 1.33, "gap_type_with_spin_orbit": "direct, or nearly so", "least_direct_gap_with_spin_orbit_eV": 1.33}, "ground_state": {"method": "r²SCAN", "program": "dft", "energy_above_hull_meV_per_atom": 68, "band_gap_eV": 1.02, "band_gap_with_spin_orbit_eV": 1.01, "magnetic_order": "none"}, "run_times": {"this_property": ["HSE06 single point with band energies, 2 runs (18 atoms): 58 s (18 k-points, bands at 2 k-points) and 4.6 min (60 k-points, bands at 8 k-points) on 16 vCPUs (Intel Xeon).", "HSE06+SOC single point with band energies (18 atoms, 18 k-points, bands at 2 k-points): 8.7 min on 32 vCPUs (Intel Xeon).", "Together these used 6.1 vCPU-hours."]}}